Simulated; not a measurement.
{"formula": "VCoP", "space_group": "P2_1/m", "property": "Bader charges", "method": {"name": "r²SCAN, with Bader's analysis of the density", "program": "our DFT code", "known_error": "In our tests on over 100 crystals, our DFT code's and VASP's mean charges of an element differed by 0.01 e in the median, and by about 0.3 e at most, in perchlorates, where our DFT code's match a calculation with all the electrons."}, "notes": ["Sites are numbered by element in the order of the structure's list, and are given only where an element's atoms differ by 0.05 e or more.", "A Bader charge is not an oxidation state: in a salt it's usually smaller, and in an alloy it also counts how the atoms share the space.", "Our own script averages the atoms' charges, and gives any maximum of the density on a bond between two like atoms of a non-metal or metalloid to those atoms.", "Electrons between the atoms, as in an electride, count as an atom's unless the density has a maximum there.", "The remaining notes are on the crystal's structure and ground state.", "r²SCAN puts the magnetic metals Cr, Fe and Co too low in energy beside many of their compounds, so one that has been made can seem unstable, most of all where that element is among its competing phases.", "r²SCAN can give a metal moments that are too large, or that the real one lacks, and can choose the wrong order."], "caution": "The crystal's structure or ground state is in some doubt; see the notes after the results.", "structure": {"cell": {"a": 5.795, "b": 3.55, "c": 9.946, "beta": 90.28}, "sites": [["V", "2e", 0.0251, 0.25, 0.2125], ["V", "2e", 0.5301, 0.25, 0.118], ["V", "2e", 0.6502, 0.25, 0.4191], ["Co", "2e", 0.0099, 0.25, 0.5889], ["Co", "2e", 0.141, 0.25, 0.9596], ["Co", "2e", 0.6363, 0.25, 0.7077], ["P", "2e", 0.2402, 0.25, 0.4149], ["P", "2e", 0.2671, 0.25, 0.7499], ["P", "2e", 0.7636, 0.25, 0.9168]], "relaxed_in": "r²SCAN", "starting_structure": "a calculated one from the Alexandria database"}, "values": {"mean_charges_e": {"V": 1.19, "Co": -0.13, "P": -1.07}, "charges_of_unlike_sites_e": {"P1": -1.0, "P2": -1.15, "P3": -1.04}, "mean_basin_volumes_Å3": {"V": 9.3, "Co": 10.4, "P": 14.4}}, "ground_state": {"method": "r²SCAN", "program": "our DFT code", "energy_above_hull_meV_per_atom": 18, "magnetic_order": "antiferromagnetic"}, "notes_on_the_results": {"notes": ["The remaining notes are on the crystal's structure and ground state.", "The crystal lies 18 meV per atom above another structure of this formula, one from the Materials Project in space group Pnma.", "The ground state's bands, in r²SCAN, touch or overlap only slightly, and that functional can close a real gap."]}, "run_times": {"this_property": ["Our DFT code, r²SCAN single point with Bader charges (36 atoms, 220 k-points, spin-polarised): 5.5 min on 16 vCPUs (Intel Xeon)."]}}